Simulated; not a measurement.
{"formula": "Sr2BiIrO6", "space_group": "R-3", "property": "band gap", "method": {"name": "HSE06, without phonons or spin–orbit coupling", "program": "dft", "known_error": "In our one test on a magnet of a 4d or 5d metal HSE06's gap was about 2 eV wider than the measured one, and in 44 magnetic insulators of 3d metals it missed by 0.7 eV on average."}, "notes": ["Whether the gap is direct is judged in the zone of the magnetic cell, which is twice as large as the crystal's primitive cell and folds its bands.", "Spin–orbit coupling, which is left out, may narrow or close this gap.", "In our tests on 266 insulators with bismuth, it took 0.45 eV off the gap in the median, and up to 1.7.", "HSE06 with spin–orbit coupling isn't set up here for magnets.", "An atomic sphere holds only a third to three quarters of a 4d or 5d ion's spin.", "The remaining notes are on the crystal's structure and ground state.", "The magnetic orders were compared without spin–orbit coupling, which is strong on Ir, and can change which is lowest.", "r²SCAN can choose the wrong magnetic order, or give one to a crystal that really has none."], "caution": "Some of these results are doubtful; see the notes after them.", "structure": {"cell": {"a": 5.995, "c": 13.779}, "sites": [["Sr", "6c", 0, 0, 0.2599], ["Bi", "3a", 0, 0, 0], ["Ir", "3b", 0, 0, 0.5], ["O", "18f", 0.0343, 0.432, 0.2475]], "relaxed_in": "r²SCAN", "starting_structure": "a calculated one, made by putting other elements into a structure from the Materials Project or the Crystallography Open Database and relaxing it with the learned potential PET-OMat"}, "values": {"band_gap_eV": 1.27, "gap_type": "indirect", "least_direct_gap_eV": 1.34, "band_gap_with_spin_orbit_eV": null, "sizes_of_the_largest_moments_within_atomic_spheres_μB": {"Ir": 0.94}}, "ground_state": {"method": "r²SCAN", "program": "dft", "energy_above_hull_meV_per_atom": 52, "band_gap_eV": 0.17, "band_gap_with_spin_orbit_eV": 0.0, "magnetic_order": "antiferromagnetic"}, "notes_on_the_results": {"notes": ["HSE06 can hold up moments and open a false gap in a compound of a 4d or 5d metal that is really a metal, as many ruthenates and molybdates are."]}, "run_times": {"this_property": ["HSE06 single point with band energies, 5 runs (20 atoms, 32 k-points, spin-polarised): from 59 s (bands at 3 k-points) to 97 s (bands at 15 k-points) on 16 vCPUs (AMD EPYC), summing to 6.3 min."]}}